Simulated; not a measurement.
{"formula": "La4MgZn2", "space_group": "R-3m", "property": "electric field gradients and quadrupole couplings", "method": {"name": "r²SCAN", "program": "dft", "known_error": "In our tests on 74 crystals, none a known magnet or with a U, 83 quadrupole couplings lay typically 10% from the measured ones, but small ones can be far off, and in four salts with nearly degenerate d orbitals Fe's Mössbauer splittings were mostly 1.6 to 3 times too large."}, "notes": ["The gradients are for atoms at rest. Vzz is the tensor's principal value of largest size. A coupling is the size of eQVzz/h, for the isotope's tabulated quadrupole moment Q (Stone, IAEA, INDC(NDS)-0833, 2021). A site's number counts its element's sites in the structure's order.", "The gradients are those of the magnetic state, whose order, uneven filling of the orbitals or slight distortion can give a site a gradient or an asymmetry that the structure's symmetry forbids. Where it makes a site's atoms differ, the largest is given. An NQR line leaves out the hyperfine field of that order, which would split it."], "caution": "Some of these results are doubtful; see the notes after them.", "values": {"sites": {"La1": {"Vzz_1e21_V_per_m2": -12.7, "asymmetry": 0.0, "Vzz_axis": "along c (along its bonds to Mg and Zn)", "isotope": "139La", "quadrupole_coupling_size_MHz": 63.1, "highest_NQR_line_MHz": 13.5}, "La2": {"Vzz_1e21_V_per_m2": 2.11, "asymmetry": 0.0, "Vzz_axis": "along c (towards a neighbouring Zn)", "isotope": "139La", "quadrupole_coupling_size_MHz": 10.5, "highest_NQR_line_MHz": 2.26}, "Mg": {"Vzz_1e21_V_per_m2": -0.44, "asymmetry": 0.0, "isotope": "25Mg", "quadrupole_coupling_size_MHz": 2.09, "highest_NQR_line_MHz": 0.628}, "Zn": {"Vzz_1e21_V_per_m2": -0.76, "asymmetry": 0.0, "isotope": "67Zn", "quadrupole_coupling_size_MHz": 2.24, "highest_NQR_line_MHz": 0.671}}}, "structure": {"cell": {"a": 5.306, "c": 25.51}, "sites": [["La", "6c", 0, 0, 0.1344], ["La", "6c", 0, 0, 0.3876], ["Mg", "3a", 0, 0, 0], ["Zn", "6c", 0, 0, 0.2604]], "relaxed_in": "r²SCAN", "starting_structure": "a calculated one from the Alexandria database"}, "ground_state": {"method": "r²SCAN", "program": "dft", "energy_above_hull_meV_per_atom": 76, "magnetic_order": "ferromagnetic", "kind_of_order_is_decided_in_this_method": false}, "notes_on_the_results": {"notes": ["At Mg and Zn, a coarser mesh of k-points may change the gradient by up to a quarter, or by 0.04 × 10²¹ V/m² where it is small.", "The remaining notes are on the crystal's structure and ground state.", "The magnetic order is undecided, since the lowest states are too close to rank with confidence. DFT often gives a metal weak moments that the real one lacks, so this one's may not be real."]}, "run_times": {"this_property": ["r²SCAN single point with electric field gradients, 2 runs (7 atoms, spin-polarised): 36 s (864 k-points) and 62 s (2,048 k-points) on 16 vCPUs (Intel Xeon)."]}}